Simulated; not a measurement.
{"formula": "NaPbF3", "space_group": "R3c", "property": "relaxed structure and formation energy", "method": {"name": "r²SCAN", "program": "dft", "known_error": "On oxides and halides in our tests, it missed measured formation enthalpies by 0.07 eV per atom and volumes by 1% on average. Its competing phases and elements may have used any of our builds. Put on one zero, their energies agreed within 0.13 meV per atom in nine of ten, but about one magnetic run in fifty ended in another state."}, "notes": ["A learned potential took the relaxation's first steps, and DFT finished it. No distortion of lower symmetry was looked for, except any that an order of spins or orbitals brings, so the crystal may be unstable against one.", "The values with spin–orbit coupling rest on a further run, with no atom moved. All the others leave it out. In our tests on four compounds of Pb, formation energies lay 0.12 eV per atom below measured enthalpies on average without the coupling, and 0.03 below with it.", "The hull is built from a list of measured and predicted phases of these elements, in the same method. Most of those were relaxed by a learned potential and then loosely by DFT, which in a few left the potential's cell as it was.", "Without spin–orbit coupling, which lowers free atoms of Tl, Pb, Bi and Po, the cohesive energy is too high.", "The formation energy is relative to bcc Na, fcc Pb and F₂ molecules.", "Our list of phases has no other structure of this formula, so none was compared.", "Without spin–orbit coupling, the gap in r²SCAN of a halide of Tl or Pb is typically about 10% too narrow.", "With spin–orbit coupling a gap in r²SCAN is usually too narrow, so it needn't be nearer the real one than the gap without."], "structure": {"cell": {"a": 6.106, "c": 14.682}, "sites": [["Na", "6a", 0, 0, 0], ["Pb", "6a", 0, 0, 0.2235], ["F", "18b", 0.0455, 0.2927, 0.1087]], "relaxed_in": "r²SCAN", "before_relaxation": {"source": "a calculated one, made by putting other elements into a structure from the Materials Project or the Crystallography Open Database and relaxing it with the learned potential PET-OMat", "space_group": "R3c", "cell": {"a": 6.181, "c": 15.591}, "sites": [["Na", "6a", 0, 0, 0], ["Pb", "6a", 0, 0, 0.2167], ["F", "18b", 0.0323, 0.2944, 0.1082]]}}, "values": {"formation_energy_eV_per_atom": -2.696, "energy_above_hull_meV_per_atom": 19, "cohesive_energy_eV_per_atom": 4.0, "band_gap_eV": 4.92, "gap_is_direct": false, "least_direct_gap_eV": 4.96, "density_g_per_cm3": 6.04, "volume_Å3_per_atom": 15.8, "magnetic_order": "none", "formation_energy_with_spin_orbit_eV_per_atom": -2.624, "band_gap_with_spin_orbit_eV": 4.57, "least_direct_gap_with_spin_orbit_eV": 4.61, "dimensions_of_bonding": 3, "is_polar": true, "nearest_neighbours_Å": {"Na–F": 2.24, "Pb–F": 2.37}, "neighbours": {"Na": "6 F (3 at 2.24 and 3 at 2.31 Å) [NaF₆ octahedron, angles 77 to 106°]", "Pb": "6 F (3 at 2.37 and 3 at 2.56 Å)", "F": "2 Na at 2.24 and 2.31 Å and 2 Pb at 2.37 and 2.56 Å"}, "shortest_distances_of_other_pairs_Å": {"Na–Pb": 3.28}, "lowest_mixture_of_other_formulas": [{"formula": "PbF2", "space_group": "Fm-3m", "share_of_atoms": 0.6, "formation_energy_eV_per_atom": -2.557, "structure_is_from": "the Materials Project"}, {"formula": "NaF", "space_group": "Fm-3m", "share_of_atoms": 0.4, "formation_energy_eV_per_atom": -2.951, "structure_is_from": "the Materials Project"}], "energy_above_that_mixture_meV_per_atom": 19}, "notes_on_the_results": {"notes": ["Through its 6 F, Na shares a face with 1 Pb, edges with 3 Pb, and corners with 6 Na (Na–F–Na 141°) and 3 Pb. Through its 6 F, Pb shares a face with 1 Na, edges with 3 Na, and corners with 3 Na and 6 Pb (Pb–F–Pb 121°).", "The relaxed crystal is itself among the listed phases, one built by analogy with a form of RbPbF₃.", "No moments survive from a start with parallel spins.", "The band gap is indirect, from a point near k = (0, 0, 0.86) to the zone-boundary point k = (0, 0.5, 1). The least direct gap lies at the zone-boundary point k = (0, 0.5, 1). Here k is in the reciprocal axes of the conventional cell."]}, "run_times": {"relaxation_and_ground_state": ["The learned potential PET-MAD, first guess at the structure, which DFT may not use (10 atoms): 15 s on 4 vCPUs (AMD EPYC).", "r²SCAN single point, 3 runs (10 atoms): from 4 s (50 k-points) to 18 s (4×4×4 k-mesh, spin-polarised) on 4 vCPUs (Intel Xeon), summing to 35 s.", "r²SCAN relaxation (10 atoms, 4×4×4 k-mesh, 8 steps): 10 s on 4 vCPUs (Intel Xeon 6975P-C).", "r²SCAN single point with band energies, 3 runs (10 atoms, 4×4×4 k-mesh): from 6 s (bands at 32 k-points) to 9 s (bands at 61 k-points) on 4 vCPUs, summing to 21 s.", "r²SCAN+SOC single point with band energies (10 atoms, 50 k-points, bands at 10 k-points): 19 s on 4 vCPUs (Intel Xeon 6975P-C).", "r²SCAN+SOC single point with band energies (10 atoms, 50 k-points, with a search for the band edges over many further k-points): 6 s on 16 vCPUs (AMD EPYC).", "Together these used 8.3 vCPU-minutes."]}}